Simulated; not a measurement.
{"formula": "Sn2Se3", "space_group": "R-3m", "property": "band gap", "method": {"name": "HSE06, without phonons or spin–orbit coupling, but for the values that name the coupling", "program": "dft", "known_error": "In our tests HSE06 closed several narrow gaps, of up to 0.3 eV, and an optical one of 0.75 eV. A zero can also be false where the real crystal has a lower symmetry."}, "notes": ["The calculation keeps the crystal's symmetry, so it could miss a gap that needs orbitals or charges to order, or atoms to pair."], "caution": "The crystal's structure or ground state is in some doubt; see the notes after the results.", "structure": {"cell": {"a": 3.998, "c": 28.176}, "sites": [["Sn", "6c", 0, 0, 0.3972], ["Se", "3a", 0, 0, 0], ["Se", "6c", 0, 0, 0.217]], "relaxed_in": "r²SCAN+rVV10", "starting_structure": "a calculated one from the Alexandria database"}, "values": {"band_gap_eV": 0.0, "band_gap_with_spin_orbit_eV": 0.0}, "ground_state": {"method": "r²SCAN+rVV10", "program": "dft", "energy_above_hull_meV_per_atom": 27, "band_gap_eV": 0.0, "band_gap_with_spin_orbit_eV": 0.0, "magnetic_order": "none"}, "notes_on_the_results": {"notes": ["When HSE06 is made self-consistent with spin–orbit coupling, there is still no gap.", "The remaining notes are on the crystal's structure and ground state.", "Another structure of this formula, one built by analogy with a form of Sn₂S₃, in space group Pnma, lies 21 meV per atom below the crystal."]}, "run_times": {"this_property": ["HSE06 single point with band energies (5 atoms, 121 k-points, bands at 9 k-points): 98 s on 16 vCPUs (AMD EPYC).", "r²SCAN+SOC single point with band energies (5 atoms, 338 k-points, with a search for the band edges over many further k-points): 11 s on 16 vCPUs (AMD EPYC).", "HSE06+SOC single point with band energies (5 atoms, 121 k-points, bands at 3 k-points): 3.6 min on 16 vCPUs (AMD EPYC).", "r²SCAN single point, 2 runs (5 atoms): 6 s (100 k-points) and 10 s (784 k-points) on 4 vCPUs (AMD EPYC).", "r²SCAN single point with band energies, 3 runs (5 atoms, 432 k-points): from 9 s (bands at 68 k-points) to 16 s (bands at 208 k-points) on 4 vCPUs (AMD EPYC), summing to 34 s.", "r²SCAN single point with band energies (5 atoms, 432 k-points, bands at 739 k-points): 11 s on 16 vCPUs (AMD EPYC).", "Together these used 93 vCPU-minutes."]}}